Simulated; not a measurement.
{"formula": "Hf3TiC4", "space_group": "Pm-3m", "property": "optical response and colour of a metal", "method": {"name": "r²SCAN", "program": "dft", "known_error": "In our tests on 21 metals, its reflectance near 633 nm missed the measured one by 4 percentage points in the median, but by 19 to 28 in copper, TiN and AuAl₂, and in an earlier test by 38 in VN."}, "notes": ["The spectrum is that of independent particles, without local fields or spin–orbit coupling. The free electrons' damping isn't calculated, but taken as 0.1 eV. The transitions between bands are smeared by 0.1 eV, and their lifetimes, which would smooth peaks and dips, are left out.", "A reflectance is a flat surface's at normal incidence, and the colour is that of its mirror reflection in daylight. They and ε are means over polarisations. The film is free-standing and has that mean ε, and the sunlight is AM1.5G. The sphere is far smaller than the wavelength, and a value for a range is a mean over photon energy.", "The lowest plasmon is taken as the first energy at which ε₁ rises through zero with an ε₂ under 2, or under 5 if that zero is sharp. The strongest peak of energy loss can lie far higher. Over 8 eV ε₁ often grazes zero, so the plasmon can be many eV wide, and another zero could have counted. Its energy hasn't been tested against measurement."], "structure": {"cell": {"a": 4.575}, "sites": [["Hf", "3c", 0, 0.5, 0.5], ["Ti", "1a", 0, 0, 0], ["C", "1b", 0.5, 0.5, 0.5], ["C", "3d", 0.5, 0, 0]], "relaxed_in": "r²SCAN", "starting_structure": "a calculated one from the Alexandria database"}, "values": {"unscreened_plasma_energy_of_free_electrons_eV": 3.51, "lowest_plasmon_eV": 10.29, "interband_onset_eV": null, "reflectance_percent": {"450 nm": 44, "550 nm": 44, "633 nm": 45, "650 nm": 46}, "permittivity_at_633_nm": {"ε1": 4.7, "ε2": 15}, "interband_ε2": {"0.5 eV": 28, "0.75 eV": 32, "1 eV": 26, "1.25 eV": 20, "1.5 eV": 17, "2 eV": 15, "3 eV": 12, "5 eV": 10}, "colour_CIELAB": {"L*": 72, "a*": 0, "b*": 1, "C*": 1}, "sunlight_absorbed_by_an_opaque_piece_percent": 50, "daylight_through_a_10_nm_film_percent": 30, "absorption_of_a_small_sphere_in_water_um2_per_um3": {"400 to 700 nm": 15, "700 to 1350 nm": 6.5}, "mean_interband_ε2_from_800_to_2500_nm": 25}, "ground_state": {"method": "r²SCAN", "program": "dft", "energy_above_hull_meV_per_atom": 47, "magnetic_order": "none"}, "notes_on_the_results": {"notes": ["The mean ε₁ first rises through zero at 1.01 eV, but with an ε₂ of 27 that is too damped to count as a plasmon. The lowest zero that is sharp, or has little loss, is the plasmon at 10.29 eV.", "Up to 8 eV, the mean ε₂ of the transitions between bands has a local peak of 9.1 at 6.4 eV. It is already over 1 at 0.3 eV, the lowest energy that is looked at, so no onset is given. A clear window, in which it stays under 1 just above the plasmon, is looked for only where the plasmon lies under 5 eV.", "The absorption of a small sphere of it in water has no strong, clear peak between 0.5 and 5 eV, but rises to 40 μm² per μm³ by 5 eV. The sphere's plasmon needs ε₁ near −3.5 and a small ε₂."]}, "run_times": {"this_property": ["r²SCAN single point with independent-particle optics (8 atoms, 686 k-points, 52 empty bands): 4.1 min on 4 vCPUs (AMD EPYC)."]}}